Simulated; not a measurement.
{"formula": "RbPbVO4", "space_group": "P2_1/m", "property": "effective masses", "method": {"name": "r²SCAN without spin–orbit coupling or phonons, as the bare bands' conductivity masses, averaged over each edge's carriers at 300 K", "program": "The DFT code and BoltzTraP2 26.3.1"}, "notes": ["A carrier's mass is the harmonic mean over directions.", "The distance to the next band is the least at one k-point, among the states within 0.1 eV of the edge.", "Spin–orbit coupling on its heavy atoms can change the masses markedly.", "Coordinates of k are in the reciprocal axes of the conventional cell.", "The remaining notes are on the crystal's structure and ground state.", "In a chromate or an alkali metal's vanadate, the gap in r²SCAN can be too wide, as four were by 15 to 23% in our tests.", "With spin–orbit coupling a gap in r²SCAN is usually too narrow, so it needn't be nearer the real one than the gap without."], "caution": "Some of these results are doubtful; see the notes after them.", "values": {"electron_mass_mₑ": 4.8, "electron_masses_by_direction_mₑ": {"along a": 3.1, "along b": 3.7, "normal to the ab plane": 39}, "electron_density_of_states_mass_mₑ": 8.7, "effective_density_of_conduction_states_at_300_K_per_cm3": 6.4e+20, "conduction_bottom_at": "zone-boundary point k = (0.5, 0, −0.5)", "distance_to_the_next_conduction_band_eV": 0.0, "hole_mass_mₑ": 2.7, "hole_masses_by_direction_mₑ": {"at 3° from a": 1.3, "along b": 3.5, "at 3° from the normal to the ab plane": 16}, "hole_density_of_states_mass_mₑ": 5.3, "effective_density_of_valence_states_at_300_K_per_cm3": 3.1e+20, "valence_top_at": "zone-boundary point k = (0.5, 0.5, 0)", "distance_to_the_next_valence_band_eV": 0.0}, "structure": {"cell": {"a": 6.451, "b": 5.999, "c": 7.484, "beta": 108.81}, "sites": [["Rb", "2e", 0.2128, 0.25, 0.455], ["Pb", "2e", 0.2828, 0.25, 0.9757], ["V", "2e", 0.7595, 0.25, 0.8192], ["O", "2e", 0.8963, 0.25, 0.6628], ["O", "2e", 0.9503, 0.25, 0.041], ["O", "4f", 0.4058, 0.516, 0.2075]], "relaxed_in": "r²SCAN", "starting_structure": "a calculated one from the Alexandria database"}, "ground_state": {"method": "r²SCAN", "program": "dft", "energy_above_hull_meV_per_atom": 11, "magnetic_order": "none"}, "notes_on_the_results": {"notes": ["Two bands meet at the valence top, to within 5 meV.", "HSE06 puts the conduction bottom near k = (0.52, 0.22, −0.27), so the electrons' masses may differ from these."], "on_the_method": {"known_error": "We have no test on bands as narrow as its electrons', whose masses depend strongly on the functional, and whose real carriers often hop as small polarons."}}, "run_times": {"this_property": ["r²SCAN single point with band energies, 5 runs (14 atoms, 36 k-points): from 6 s (bands at 259 k-points) to 29 s (bands at 320 k-points) on 16 vCPUs, summing to 89 s.", "r²SCAN single point with band energies (14 atoms, 36 k-points, bands at 1 k-point): 9 s on 4 vCPUs (Intel Xeon).", "BoltzTraP2, band interpolation and Boltzmann transport (14 atoms, 7 bands, 574 irreducible k-points): 5 s on 4 vCPUs (AMD EPYC).", "Together these used 25 vCPU-minutes."]}}